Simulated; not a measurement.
{"step": "CHCCHC* → 2 CHC*", "face": "NiSi(010)", "about": "Part of a network of reactions for the thermal atomic layer deposition of NiSi on itself. The slab was cut from the crystal at rev-vdW-DF2's lattice (a = 5.156, b = 3.364, c = 5.600 Å), and is 6.7 Å thick, with its lowest 40% of atoms held and Ni and Si outermost. In rev-vdW-DF2 its surface energy is 16% above that of the lowest face that was tried, (111), at chemical potentials midway between those of the film's equilibria with its two neighbouring solids. In rev-vdW-DF2's tests of this slab with Cl, CO and an adatom, a finer k-mesh than the energies' moved an energy of adsorption by up to 0.01 eV (0.9%), a wider cell (where the site was the same) by 0.05 eV (3.9%), and more held layers by 0.03 eV (2.3%), where the percentages are of those energies' mean size. Large adsorbates in the wide cell also shift the top atoms sideways, by up to 0.5 Å, which those tests don't cover. ", "method": "Plane-wave PAW DFT in our DFT code. rev-vdW-DF2 made the structures and vibrations, from starts that learned potentials proposed, and r²SCAN+rVV10, optB88-vdW and RPBE are single points on those structures. optB88-vdW is close kin to rev-vdW-DF2, so their agreement shows little, and RPBE has no dispersion, so it binds large fragments too weakly. A star marks what is adsorbed. Each fragment is alone in its cell on a clean face, where a film that grows is crowded and rough. Energies are electronic, with no zero-point energy unless they say so. The slab is Ni40Si40, with its lowest 32 atoms held, in a cell of 1.16 nm² by 22.5 Å, with a dipole correction. Its k-mesh is 2×2 shifted for structures and 3×3 shifted for energies, which are extrapolated from a Gaussian smearing of 0.2 eV. Each energy had a search for lower electronic states. rev-vdW-DF2's also tested for a magnet, and the other methods have spin only where it found one. Wavenumbers are with the slab held still, so by the reduced mass the stretch of a bond to one of its atoms is too low, by up to about half where that atom is much the lighter. Reactants and products are each at their lowest found, and apart, from runs that aren't among those timed here. Atoms count as bonded within 1.22 times the sum of their covalent radii plus 0.1 Å, and hollows of different stacking aren't told apart.", "search": "The learned potential PET-MAD began 18 scans and 40 guesses with the bonds half made, and refined the lowest, which it also tried at 24 other places. Another learned potential climbed from 32 copies of the lowest tops. DFT tried 2 of the lowest paths, and a lower one may exist. Moves between sites and conformers are taken to be faster than the step. One calculator jumped between all these structures, which is the likely cause of any warning on its trajectory's energy.", "known_errors": ["Against 15 barriers of small molecules on Ru, Rh, Ir and NiAl, derived from measurements (three are those of functionals that match molecular beams, one of them RPBE), the mean absolute error was 0.41 eV (46% of the mean size) in rev-vdW-DF2, 0.50 (55%) in r²SCAN+rVV10, 0.35 (39%) in optB88-vdW and 0.16 (18%) in RPBE. On average rev-vdW-DF2 put the 7 from the gas 0.56 eV (77%) too low, the 5 splittings on the surface 0.29 eV (31%) too low and the 3 recombinations 0.28 eV (22%) too high. In rev-vdW-DF2, 29 differences between them of over 0.2 eV (0.87 on average) were 58% off, and 86% had the right sign. So rev-vdW-DF2 missed our pass mark (0.2 eV and 25%, with differences under 50% off and 85% right in sign). RPBE met it. Trends between faces are barely tested. No measured case had a halogen, a precursor or a large ligand, or was on Mo or a silicide.", "A random 162 steps were searched again on PET-MAD alone, about three times as hard and from another seed. In rev-vdW-DF2 its top was over 0.1 eV lower (about 14% of a typical barrier) in 24, and that much higher in 11. Only 10 of the lower ones were converged saddles that lead to the products, and those were at most 0.5 eV lower.", "As a test of the program alone, VASP made r²SCAN+rVV10 single points on the same structures for 1099 steps of smaller fragments without spin. Its barriers differed from our DFT code's by a mean 0.004 eV (0.6% of their mean size), and by at most 0.03."], "outcome": "The top is a saddle that was converged on DFT's forces, with a negative curvature along its mode. DFT relaxations from its two sides gave the structures before and after it. Those could stop at 0.05 eV/Å, so either may be a shelf and no true minimum.", "top_above_the_reactants_eV": {"rev-vdW-DF2": 1.34, "r²SCAN+rVV10": 1.39, "optB88-vdW": 1.28, "RPBE": 1.32, "range": "0.11 eV, 8% of their mean size (0.11 eV without RPBE)"}, "reaction_energy_eV": {"rev-vdW-DF2": 0.34, "r²SCAN+rVV10": 0.36, "optB88-vdW": 0.33, "RPBE": 0.39, "range": "0.06 eV, 17% of their mean size (0.03 eV without RPBE)", "signs": "agree"}, "rates": {"about": "By transition-state theory, at kT/h over the highest in free energy of the top and the two sides, with no tunnelling, diffusion or count of equivalent paths. Where two fragments meet, a constant is per site, and is to be multiplied by both coverages. The adsorbate's atoms vibrate harmonically on a rigid slab, with imaginary modes and those under 50 cm⁻¹ raised to that, which understates the entropy of what is loosely bound.", "°C": [200, 300, 400], "forward": {"rev-vdW-DF2_zero_point_change_to_the_top_eV": -0.1, "rev-vdW-DF2_prefactor_over_the_top_at_300_°C_per_s": "2.7e+13", "log10_rate_constant_per_s": {"rev-vdW-DF2": [0.2, 2.6, 4.3], "r²SCAN+rVV10": [-0.4, 2.2, 3.9], "optB88-vdW": [0.8, 3.1, 4.7], "RPBE": [0.4, 2.7, 4.4], "range": [1.2, 0.9, 0.8], "range_without_RPBE": [1.2, 0.9, 0.8]}}, "backward": {"rev-vdW-DF2_zero_point_change_to_the_top_eV": -0.03, "rev-vdW-DF2_prefactor_over_the_top_at_300_°C_per_s": "1.5e+13", "log10_rate_constant_per_s": {"rev-vdW-DF2": [2.8, 4.7, 6.0], "r²SCAN+rVV10": [2.5, 4.4, 5.8], "optB88-vdW": [3.3, 5.1, 6.3], "RPBE": [3.5, 5.3, 6.5], "range": [1.0, 0.9, 0.7], "range_without_RPBE": [0.8, 0.7, 0.5]}}}, "in_rev-vdW-DF2": {"apart": {"CHCCHC*": "C to 2 Ni and 1 Si; C to 1 Ni; C to 1 Ni and 1 Si (×2)", "CHC*": "C to 1 Ni and 2 Si; C to 1 Ni and 1 Si"}, "along_the_path": {"before": {"eV_against_the_top_on_the_structures_mesh": -1.34, "parting_C2–C4_Å": 1.49, "bonded": "C to 2 Ni and 1 Si; C to 1 Ni; C to 1 Ni and 1 Si (×2)"}, "top": {"eV_against_the_top_on_the_structures_mesh": 0.0, "parting_C2–C4_Å": 2.35, "bonded": "C to 2 Ni and 1 Si; C to 1 Ni; C to 1 Ni and 1 Si (×2)"}, "after": {"eV_against_the_top_on_the_structures_mesh": -0.7, "parting_C2–C4_Å": 4.61, "bonded": "C to 2 Ni and 1 Si (×2); C to 2 Ni; C to 1 Ni and 1 Si"}}, "at_the_top": {"bonds_to_the_slab_Å": {"C1–Si(s)": [1.88], "C1–Ni(s)": [1.98, 2.1], "C2–Ni(s)": [1.95], "C4–Si(s)": [1.85], "C4–Ni(s)": [2.07], "C5–Si(s)": [1.87], "C5–Ni(s)": [2.13]}, "own_bonds_Å": {"C1–C2": 1.33, "C2–H3": 1.08, "C4–C5": 1.38, "C5–H6": 1.09}, "bader_charge_e": -2.53, "bader_charges_e": {"C1": -0.89, "C2": -0.24, "H3": 0.12, "C4": -0.88, "C5": -0.74, "H6": 0.08}, "work_function_eV": {"clean": 5.01, "with_it": 4.6}, "d_band_centre_of_the_bonded_atoms_when_clean_eV": -1.77, "largest_move_of_a_slab_atom_Å": 1.21, "wavenumbers_cm-1": "326i 223 283 303 341 371 436 471 481 569 634 724 817 1033 1320 1403 3036 3160", "structure_Å": "C1 0.00 0.00 1.00; C2 0.39 -1.17 1.52; H3 0.58 -1.65 2.47; C4 -0.99 -2.99 0.97; C5 -0.54 -4.17 1.51; H6 -0.20 -4.34 2.54; Si(s) -1.69 0.38 0.27; Ni(s) 0.82 1.52 0.04; Ni(s) 1.57 -0.96 -0.02; Si(s) -2.52 -2.50 0.04; Ni(s) 0.80 -3.43 0.03; Si(s) -0.53 -5.37 0.07"}}, "notes_on_the_results": {"doubts": ["CHCCHC* moves an atom of the slab by 1.18 Å, so it doesn't simply lie on the face as that was cut.", "The top moves an atom of the slab by 1.21 Å, so it doesn't simply lie on the face as that was cut."]}, "run_times": ["a search for a fragment's poses with the learned potential PET-MAD (86 atoms): 743 s on 16 vCPUs (Intel Xeon).", "a search for a step's saddles with the learned potential PET-MAD (86 atoms): 437 s on 16 vCPUs (AMD EPYC).", "rev-vdW-DF2 search for a saddle and its ends in our DFT code, with the learned potential PET-MAD choosing the steps (86 atoms): 1,147 s on 16 vCPUs (Intel Xeon).", "rev-vdW-DF2 relaxation of a slab in our DFT code (80 atoms): 40 s on 16 vCPUs (Intel Xeon).", "rev-vdW-DF2 single point on a slab in our DFT code, with a search for lower electronic states, 3 runs (80 to 86 atoms): 25 to 517 s each on 16 vCPUs (AMD EPYC, Intel Xeon).", "r²SCAN+rVV10 single point on a slab in our DFT code, with a search for lower electronic states, 2 runs (80 to 86 atoms): 173 to 243 s each on 16 vCPUs (Intel Xeon).", "optB88-vdW single point on a slab in our DFT code, with a search for lower electronic states, 2 runs (80 to 86 atoms): 48 to 105 s each on 16 vCPUs (Intel Xeon).", "RPBE single point on a slab in our DFT code, with a search for lower electronic states, 2 runs (80 to 86 atoms): 28 to 55 s each on 16 vCPUs (AMD EPYC).", "searches for saddles and their ends with a learned potential, and not DFT (86 atoms): 20 s on one shared H100.", "rev-vdW-DF2 force constants of an adsorbate by finite differences in our DFT code (86 atoms): 1,420 s on 16 vCPUs (Intel Xeon)."]}